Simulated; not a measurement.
{"formula": "HfAl3", "space_group": "I4/mmm", "property": "Bader charges", "method": {"name": "r²SCAN, with Bader's analysis of the density", "program": "our DFT code", "known_error": "In our tests on over 100 crystals, our DFT code's and VASP's mean charges of an element differed by 0.01 e in the median, and by about 0.3 e at most, in perchlorates, where our DFT code's match a calculation with all the electrons."}, "notes": ["Sites are numbered by element in the order of the structure's list, and are given only where an element's atoms differ by 0.05 e or more.", "A Bader charge is not an oxidation state: in a salt it's usually smaller, and in an alloy it also counts how the atoms share the space.", "Our own script averages the atoms' charges, and gives any maximum of the density on a bond between two like atoms of a non-metal or metalloid to those atoms.", "Electrons between the atoms, as in an electride, count as an atom's unless the density has a maximum there.", "The values leave out spin–orbit coupling."], "caution": "The crystal's structure or ground state is in some doubt; see the notes after the results.", "structure": {"cell": {"a": 3.975, "c": 17.073}, "sites": [["Hf", "4e", 0, 0, 0.1193], ["Al", "4c", 0, 0.5, 0], ["Al", "4d", 0, 0.5, 0.25], ["Al", "4e", 0, 0, 0.375]], "relaxed_in": "r²SCAN", "starting_structure": "a calculated one from the Materials Project"}, "values": {"mean_charges_e": {"Hf": 0.7, "Al": -0.23}, "charges_of_unlike_sites_e": {"Al1": -0.3, "Al2": -0.17, "Al3": -0.23}, "mean_basin_volumes_Å3": {"Hf": 17.0, "Al": 16.8}}, "ground_state": {"method": "r²SCAN", "program": "our DFT code", "energy_above_hull_meV_per_atom": 0, "magnetic_order": "none"}, "notes_on_the_results": {"notes": ["The remaining notes are on the crystal's structure and ground state.", "Only estimates put some other structures of this formula higher, so one may still be lower. They rest partly on a stored DFT result in ABINIT's r²SCAN, shifted by a fit to the scale of our DFT code's r²SCAN, and partly on a structure that a learned potential relaxed, and DFT didn't."]}, "run_times": {"this_property": ["Our DFT code, r²SCAN single point with Bader charges (8 atoms, 675 k-points): 14 s on 4 vCPUs (AMD EPYC)."]}}